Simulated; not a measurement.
{"formula": "La3Ag9Zn2", "space_group": "Immm", "property": "optical response and colour of a metal", "method": {"name": "r²SCAN", "program": "dft", "known_error": "In our tests on 21 metals, its reflectance near 633 nm missed the measured one by 4 percentage points in the median, but by 19 to 28 in copper, TiN and AuAl₂, and in an earlier test by 38 in VN."}, "notes": ["The spectrum is that of independent particles, without local fields or spin–orbit coupling. The free electrons' damping isn't calculated, but taken as 0.1 eV. The transitions between bands are smeared by 0.1 eV, and their lifetimes, which would smooth peaks and dips, are left out.", "A reflectance is a flat surface's at normal incidence, and the colour is that of its mirror reflection in daylight. They and ε are means over polarisations. The film is free-standing and has that mean ε, and the sunlight is AM1.5G. The sphere is far smaller than the wavelength, and a value for a range is a mean over photon energy.", "r²SCAN puts the filled d bands of Ag too high, so any transitions from them begin too low, in a true metal by some tenths of an eV. r²SCAN misplaces the f levels of La, so the transitions from or to them are unreliable.", "The lowest plasmon is taken as the first energy at which ε₁ rises through zero with an ε₂ under 2, or under 5 if that zero is sharp. The strongest peak of energy loss can lie far higher. Over 8 eV ε₁ often grazes zero, so the plasmon can be many eV wide, and another zero could have counted. Its energy hasn't been tested against measurement."], "values": {"unscreened_plasma_energy_of_free_electrons_eV": 3.53, "least_unscreened_plasma_energy_over_polarisations_eV": 3.0, "polarisation_of_plasmon_and_onset": "along a", "lowest_plasmon_eV": 10.07, "interband_onset_eV": null, "reflectance_percent": {"450 nm": 58, "550 nm": 65, "633 nm": 66, "650 nm": 67}, "permittivity_at_633_nm": {"ε1": -11, "ε2": 15}, "interband_ε2": {"0.5 eV": 112, "0.75 eV": 58, "1 eV": 38, "1.25 eV": 30, "1.5 eV": 21, "2 eV": 14, "3 eV": 5.5, "5 eV": 6.2}, "plasmonic_quality_−ε1/ε2_at_633_nm": 0.71, "colour_CIELAB": {"L*": 84, "a*": -1, "b*": 6, "C*": 6}, "sunlight_absorbed_by_an_opaque_piece_percent": 32, "daylight_through_a_10_nm_film_percent": 32, "width_of_hyperbolic_range_eV": 0.0, "absorption_of_a_small_sphere_in_water_um2_per_um3": {"400 to 700 nm": 29, "700 to 1350 nm": 4.6}, "mean_interband_ε2_from_800_to_2500_nm": 46}, "structure": {"cell": {"a": 4.649, "b": 9.846, "c": 13.246}, "sites": [["La", "2a", 0, 0, 0], ["La", "4i", 0, 0, 0.3062], ["Ag", "2d", 0.5, 0, 0.5], ["Ag", "8l", 0, 0.2791, 0.1223], ["Ag", "8l", 0, 0.3593, 0.3318], ["Zn", "4h", 0, 0.2077, 0.5]], "relaxed_in": "r²SCAN", "starting_structure": "a calculated one from the Alexandria database"}, "ground_state": {"method": "r²SCAN", "program": "dft", "energy_above_hull_meV_per_atom": 49, "magnetic_order": "none"}, "notes_on_the_results": {"notes": ["The free electrons' plasma energy is 3.53 eV (4.3 along a, 3.2 along b and 3.0 along c). The plasmon is given for light polarised along a, where the crystal conducts best. That polarisation's ε₁ first rises through zero at 3.47 eV, but with an ε₂ of 3.9 that is too damped to count as a plasmon. With such a loss a zero counts only if its width is under a fifth of its energy, and this one's width is 1.03 eV. The lowest zero that is sharp, or has little loss, is the plasmon at 10.07 eV.", "For light polarised along a, the ε₂ of the transitions between bands is already over 1 at 0.3 eV, the lowest energy that is looked at, so no onset is given. A clear window, in which it stays under 1 just above the plasmon, is looked for only where the plasmon lies under 5 eV.", "At 633 nm, depending on the polarisation, it reflects 68% along a, 65% along b and 66% along c, a contrast of 4 points by the unrounded values.", "The absorption of a small sphere of it in water has no strong, clear peak between 0.5 and 5 eV, but rises to 68 μm² per μm³ by 5 eV. The sphere's plasmon needs ε₁ near −3.5 and a small ε₂.", "From 4.40 eV to 5.02 eV, ε₁ is negative for one polarisation and positive for another, and that is the widest of several such stretches. But to count as hyperbolic it has to be larger in size than ε₂ in both, and no such range is 0.05 eV wide. Within that stretch it comes nearest at 4.54 eV, where ε is −0.70 + 5.8i along a, 0.64 + 4.9i along b and −0.14 + 5.6i along c."]}, "run_times": {"this_property": ["r²SCAN single point with independent-particle optics (14 atoms, 288 k-points, 144-point k-mesh for the optics, 238 bands, k·p interpolation between the k-points): 69 s on 16 vCPUs (Intel Xeon)."]}}